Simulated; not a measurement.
{"formula": "C9H8O4S", "space_group": "P-1", "property": "point defect", "of": {"defect": "N on O's site", "site": ["O", "2i", 0.2136, 0.933, 0.6228]}, "method": {"name": "r²SCAN+rVV10 supercell at one k-point, searched from several starting structures in PBEsol, corrected for its size, and set against HSE06's band edges", "program": "VASP 6.6.1, with our DFT code for the band edges and the permittivity, and pydefect 0.10.1 for the correction", "known_error": "Twenty-four acceptors' levels were 0.26 eV from measured ones on average, and mostly too deep; formation energies were 0.5 eV off for Schottky and Frenkel pairs, nearly all in halides, and a like calculation of neutral oxygen vacancies was 0.8 eV off."}, "notes": ["Charges from +1 to −1 were calculated, in a supercell of 88 atoms whose images lie 9.5 Å apart. There, at one mean-value k-point, away from Γ, VASP relaxed twelve defect structures with PBEsol, and then, with r²SCAN+rVV10, the best at each charge that the defect held. A relaxation stops, often at its first step in the second functional, once it is predicted to gain under 4 meV more in the first or 8 meV in the second, and that gain is counted. One that runs out of steps may have up to 50 meV left. The size correction (after Kumagai and Oba) uses a static permittivity of 2.8 to 4.5 by axis. Of three sites it is on the one that is lowest at a charge of −1, by 0.01 and 0.14 eV in PBEsol. Its other charges were started only there, and on another site its levels may differ. Of the four sites that O has, only three were calculated.", "The remaining notes are on the crystal's structure and ground state.", "In a crystal of molecules, the gap in r²SCAN+rVV10 was typically 35 to 45% narrower than by G₀W₀ in our tests."], "caution": "Some of these results are doubtful; see the notes after them.", "structure": {"cell": {"a": 4.93, "b": 9.193, "c": 10.487, "alpha": 69.69, "beta": 80.23, "gamma": 78.25}, "sites": [["C", "2i", 0.0872, 0.4215, 0.276], ["C", "2i", 0.0892, 0.2974, 0.7901], ["C", "2i", 0.0874, 0.7147, 0.2957], ["C", "2i", 0.0865, 0.4475, 0.8001], ["C", "2i", 0.2469, 0.9794, 0.8264], ["C", "2i", 0.2593, 0.4361, 0.3607], ["C", "2i", 0.2587, 0.584, 0.369], ["C", "2i", 0.2612, 0.4692, 0.8898], ["C", "2i", 0.3555, 0.9956, 0.6797], ["H", "2i", 0.0314, 0.9586, 0.8485], ["H", "2i", 0.0823, 0.3081, 0.2672], ["H", "2i", 0.102, 0.8265, 0.3043], ["H", "2i", 0.3718, 0.8754, 0.8904], ["H", "2i", 0.3023, 0.9407, 0.5266], ["H", "2i", 0.3931, 0.3339, 0.4188], ["H", "2i", 0.3944, 0.6006, 0.4322], ["H", "2i", 0.3697, 0.6166, 0.9539], ["O", "2i", 0.2136, 0.933, 0.6228], ["O", "2i", 0.2356, 0.6136, 0.8922], ["O", "2i", 0.4204, 0.3594, 0.9597], ["O", "2i", 0.4394, 0.9419, 0.3789], ["S", "2i", 0.307, 0.1321, 0.884]], "relaxed_in": "r²SCAN+rVV10", "starting_structure": "a measured one from the Crystallography Open Database"}, "values": {"host_band_gap_eV": 3.33, "stable_charges": [0, -1], "further_charges_may_be_stable": true, "transition_levels": [{"charges": "0/-1", "above_valence_band_eV": null, "below_conduction_band_eV": null}], "formation_energy_with_fermi_level_at_valence_band_top_eV": {"0": null, "-1": 3.81}, "formation_energy_with_fermi_level_in_mid_gap_eV": 2.14, "growth_for_these_energies": {"chemical_potentials_from_elements_at_0_K_eV": {"N": -1.03, "O": -2.08}, "in_equilibrium_with": ["the phases into which the crystal would decompose, in its place", "elemental C", "N₂ gas at 1000 K and 1 bar", "solid H₂O from the Materials Project", "solid CO₂ from the Materials Project"]}}, "ground_state": {"method": "r²SCAN+rVV10", "program": "our DFT code", "energy_above_hull_meV_per_atom": 179, "magnetic_order": "none"}, "notes_on_the_results": {"notes": ["Aligned by the mean electrostatic potential, HSE06's valence-band top lies 0.36 eV below r²SCAN+rVV10's, and its conduction-band bottom 0.39 eV above r²SCAN+rVV10's, whose gap is 2.59 eV with the supercell's settings. Unless it is said below, a deep level stays put while those edges move, so its depth changes by that edge's shift.", "The level (0/−1) isn't settled: at a charge of 0, no state was found that holds its hole, but with a calculated band mass of 2.4 free-electron masses that would be bound too tightly for a hydrogen-like model. It isn't known whether the defect can turn positive.", "At a charge of −1, it has 1 H at 1.03 Å, where O had 1 H at 1.01 Å, and lies 0.3 Å off the site.", "By these energies the crystal can't form from H₂ and O₂ at 1000 K and 1 bar (−0.71 eV for H and −1.10 eV for O), so, of the growths that its competing phases allow, the one that needs the least of those gases is taken, whether or not it is the best. These energies put the crystal 179 meV per atom above its competing phases of other formulas, so it is taken as level with them, which narrows the chemical potentials' range or fixes them.", "These further numbers aren't settled. A state at a charge of 0 isn't counted, since some of the charge is in a band. If it is counted, then by r²SCAN+rVV10's own states, at +1, 0 and −1, (0/−1) lies 0.46 eV above the valence-band top. A carrier in a wide orbital is counted from its band edge there, and moves with it from r²SCAN to HSE06. The energy of so spread a hole depends on the cell. At its one k-point, the perfect crystal's highest filled level lies 0.04 eV below the valence-band top.", "These numbers aren't settled, and are only for information. With the Fermi level at the valence-band top, the formation energy came out at 3.56 eV or less at a charge of 0. A bound isn't a run's energy, but that of the next charge with a weakly bound carrier added.", "No growth is in equilibrium with so unstable a crystal. Its own atoms' chemical potentials are on average 0.18 eV higher than those that are used, and one element's may be many times that, which would shift the formation energies, but not the levels.", "Only the nearest neighbours are listed, so longer bonds may be left out. HSE06 often makes so wide a gap too narrow, by a few tenths of an eV or, in the widest, by over 2 eV, so levels may lie further from one edge or both than is given, and one just inside the true gap may be missed. The edges' error also passes into the formation energies of charged states, and of those with a shallow or localised carrier.", "The remaining notes are on the crystal's structure and ground state.", "Its volume ends 7% smaller than in the measured structure from which it began. The calculation leaves out thermal and zero-point expansion."]}, "run_times": {"this_property": ["Our DFT code, r²SCAN single point, 2 runs (44 atoms): 6 s (24 k-points) and 16 s (96 k-points) on 16 vCPUs (AMD EPYC).", "Our DFT code, r²SCAN single point with band energies, 4 runs (44 atoms): from 10 s (54 k-points, bands at 4 k-points) to 16 s (24 k-points, bands at 46 k-points) on 16 vCPUs, summing to 53 s.", "Our DFT code, HSE06 single point with band energies (44 atoms, 30 k-points, bands at 2 k-points): 2.8 min on 32 vCPUs (Intel Xeon).", "Our DFT code, r²SCAN DFPT Γ-point phonons, permittivity and Born charges with their ground state (44 atoms, 36 k-points, further k-points of its own for the field's response): 2.4 min on 16 vCPUs (Intel Xeon).", "pydefect, finite-size charge corrections, 12 runs: 2 to 4 s each on 4 vCPUs, summing to 33 s.", "Its runs, timed or not, include those on the perfect crystal, and any on an element, but not those behind its hull of competing phases."]}}